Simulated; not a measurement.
{"material": "TaAl₃ on AlN(000-1)", "family": "contacts to nitride semiconductors", "design": {"semiconductor": "AlN", "face": "(000-1)", "contact": "TaAl3"}, "name": "TaAl₃ on AlN(000-1)", "semiconductor": "AlN", "semiconductor_face": "(000-1)", "contact": "TaAl3", "contact_structure": "relaxed from COD 4312726", "contact_space_group": "I4/mmm", "spin": "none, so any magnetic order is left out", "terminating_element": null, "segregated_element": null, "method": "Periodic cells of alternating semiconductor and contact, each with two interfaces and its own orientation of the contact, which takes the strain. The learned potential PET-MAD chose each cell's endings and arrangement. Our DFT code then relaxed all but the semiconductor's middle in r²SCAN (PAW, 480 eV). A barrier joins r²SCAN's Fermi level to the bulk's HSE06 band edges through the electrostatic potential in that middle, with spin–orbit coupling in the valence edge. It is the named face's, and the interface energy is the mean of that face's and the opposite one's. The interface energy is against the bulk semiconductor and the strained contact, whose strain energy is the learned potential's, at the chemical potentials given, which are in the middle of any range that is left free, and against the pure element for any added atoms. That with no reservoir has each cell at the potentials that favour it least, of those that the two crystals allow. A relaxation has settled once its forces are under 0.12 eV/Å and the next step promises under 0.03 eV, or once they are under 0.35 eV/Å and two steps have gained under 0.03 eV.", "check_against_measurements": {"summary": "This method failed its comparison with measurements on such contacts. Against published electron barriers of 13 contacts on GaN and AlN, it was 1.16 eV off (root mean square), though studies of n-type and p-type layers differ by more than that among themselves. Within one study, the difference between two contacts was 1.00 eV off, which is worse than the 0.42 eV of predicting none. AlGaN₂, BN, most compounds and interface energies are unchecked. That comparison came before the search was made to favour stoichiometric faces, and a rerun of most of its cases was still worse than predicting none. The calculated gaps of GaN and AlN are 3.15 and 5.61 eV, against a measured 3.43 (Liu et al., MRS Proceedings) and 6.02 (Physical Review B 82, 075208, 2010). So these values are this method's, and aren't known to be a real contact's.", "properties": {}}, "notes": ["with one cell, the barrier is that of the arrangement found, and another search could give a different one", "on this polar face the barrier is rough, as the potential's slope in the semiconductor's middle is followed in a straight line to the face", "every interface is clean and at 0 K; the search lets the outer 3 to 4 Å of each crystal mix, which for a reactive metal can take up most or all of the contact, as that may be only 11 Å thick", "the search is short and can miss the lowest arrangement, and the barriers have no image lowering or band bending", "the k-mesh is shifted to leave out the zone's centre, so states at a band's very edge aren't sampled; a negative barrier means that the Fermi level lies in the band, and its size is rough", "VASP supplied the band edges' small steps from the k-mesh to the true extrema, and the spin–orbit shift", "in choosing the cells, any more or less N than a stoichiometric face has was priced at whichever end of the semiconductor's range of chemical potentials favours it least", "the search could add or remove outer atoms, so the element that meets the contact needn't be the one that usually ends this face"], "electron_barrier_eV": 1.65, "hole_barrier_eV": 3.96, "hse06_band_gap_eV": 5.61, "interface_energy_J_per_m2": 1.85, "interface_energy_with_no_reservoir_J_per_m2": 2.08, "values_are": "means over the cells", "cells_without_a_result": 0, "barrier_standard_error_eV": 0.27, "barrier_standard_error_is": "from the 0.27 eV by which such a contact's cells usually scatter", "chemical_potentials_against_the_elements_eV": {"Al": -0.25, "N": -3.02, "Ta": -0.74}, "cells": [{"contact_face": "(001)", "contact_strains_percent": [-0.8, -4.6], "area_angstrom2": 41.8, "formula": "Al77N45Ta9", "electron_barrier_eV": 1.65, "hole_barrier_eV": 3.96, "interface_energy_J_per_m2": 1.85, "rough_electron_barrier_at_the_opposite_face_eV": 2.92, "k_mesh": [6, 4, 1], "largest_force_eV_per_angstrom": 0.062, "relaxation_settled": true, "thickest_mixed_layer_angstrom": 0.0, "contact_atoms": 41, "contact_atoms_over_3.6_angstrom_from_the_semiconductors": 30, "structure_from_the_learned_potential": {"lattice_angstrom": [[4.659, 2.69, 0.0], [-6.212, 5.38, 0.0], [0.998, 1.307, 37.884]], "species": ["Ta", "Ta", "Ta", "Al", "Al", "Al", "Al", "Al", "Al", "Al", "Al", "Al", "Al", "Al", "Al", "Al", "Al", "N", "N", "N", "N", "N", "Al", "Al", "Al", "Al", "Al", "N", "N", "N", "N", "N", "Al", "Al", "Al", "Al", "Al", "N", "N", "N", "N", "N", "Al", "Al", "Al", "Al", "Al", "N", "N", "N", "N", "N", "Al", "Al", "Al", "Al", "Al", "N", "N", "N", "N", "N", "Al", "Al", "Al", "Al", "Al", "N", "N", "N", "N", "N", "Al", "Al", "Al", "Al", "Al", "N", "N", "N", "N", "N", "Al", "Al", "Al", "Al", "Al", "N", "N", "N", "N", "N", "Al", "Al", "Al", "Al", "Al", "N", "N", "N", "N", "N", "Al", "Al", "Al", "Al", "Al", "Ta", "Al", "Ta", "Al", "Ta", "Al", "Al", "Al", "Al", "Al", "Al", "Al", "Al", "Al", "Al", "Ta", "Ta", "Ta", "Al", "Al", "Al", "Al", "Al", "Al"], "cartesian_positions_angstrom": [[-4.637, 5.862, -15.093], [2.612, 4.064, -15.089], [-1.017, 4.965, -15.081], [0.282, 2.723, -15.011], [-2.305, 7.206, -15.01], [-3.345, 3.617, -15.0], [-2.831, 5.409, -12.974], [-1.52, 3.171, -12.967], [2.083, 2.264, -12.964], [-0.24, 0.923, -12.936], [0.82, 4.519, -12.913], [-0.488, 6.767, -12.896], [0.023, 5.389, -10.264], [-1.543, 8.064, -10.266], [1.552, 2.699, -10.258], [-1.548, 2.7, -10.251], [-3.098, 5.374, -10.242], [3.112, 3.589, -9.67], [1.558, 0.898, -9.666], [-1.546, 6.276, -9.66], [0.006, 3.59, -9.654], [-3.098, 3.59, -9.64], [3.107, 3.587, -7.747], [-1.551, 6.276, -7.743], [1.552, 0.897, -7.745], [0.0, 3.587, -7.742], [-3.106, 3.586, -7.736], [0.0, -0.0, -7.18], [1.555, 2.69, -7.181], [-3.106, 5.382, -7.178], [-1.552, 2.688, -7.176], [-0.001, 5.378, -7.174], [-3.105, 5.38, -5.263], [-1.551, 2.689, -5.263], [0.0, 5.379, -5.261], [0.001, 0.0, -5.264], [1.554, 2.69, -5.265], [1.553, 0.896, -4.689], [-3.105, 3.586, -4.689], [-1.553, 6.277, -4.688], [3.106, 3.585, -4.688], [0.001, 3.585, -4.688], [1.553, 0.897, -2.781], [-3.106, 3.586, -2.781], [-1.553, 6.276, -2.781], [3.106, 3.586, -2.781], [0.0, 3.586, -2.781], [-3.106, 5.38, -2.193], [-1.553, 2.69, -2.193], [0.0, 5.38, -2.193], [0.0, 0.0, -2.193], [1.553, 2.69, -2.193], [-3.106, 5.38, -0.294], [-1.553, 2.69, -0.294], [0.0, 5.38, -0.294], [0.0, 0.0, -0.294], [1.553, 2.69, -0.294], [1.553, 0.897, 0.294], [-3.106, 3.586, 0.294], [-1.553, 6.276, 0.294], [3.106, 3.586, 0.294], [0.0, 3.586, 0.294], [1.553, 0.897, 2.193], [-3.106, 3.586, 2.193], [-1.553, 6.276, 2.193], [3.106, 3.586, 2.193], [0.0, 3.586, 2.193], [-3.106, 5.38, 2.781], [-1.553, 2.69, 2.781], [0.0, 5.38, 2.781], [0.0, 0.0, 2.781], [1.553, 2.69, 2.781], [-3.106, 5.381, 4.67], [-1.55, 2.688, 4.671], [0.002, 5.378, 4.669], [0.0, 0.002, 4.671], [1.554, 2.69, 4.667], [1.552, 0.9, 5.287], [-3.104, 3.585, 5.277], [-1.552, 6.278, 5.277], [3.102, 3.584, 5.289], [0.003, 3.584, 5.288], [-1.554, 6.281, 7.154], [-3.102, 3.584, 7.154], [1.551, 0.903, 7.169], [3.097, 3.582, 7.171], [0.005, 3.583, 7.17], [-3.104, 5.376, 7.773], [-0.002, 5.384, 7.775], [-0.003, 0.006, 7.785], [-1.548, 2.685, 7.786], [1.549, 2.687, 7.837], [-3.089, 5.361, 9.636], [-0.005, 5.403, 9.638], [-0.001, 0.011, 9.652], [-1.541, 2.682, 9.651], [1.546, 2.686, 9.732], [-1.57, 6.295, 10.266], [-3.092, 3.563, 10.266], [-4.642, 6.234, 10.314], [-0.022, 3.627, 10.317], [3.11, 3.59, 10.324], [-0.312, 3.976, 12.166], [-4.413, 5.874, 12.171], [-1.722, 6.522, 12.172], [-2.99, 3.318, 12.17], [3.123, 3.595, 12.23], [-0.018, 6.262, 14.208], [-2.351, 4.922, 14.225], [2.668, 1.822, 14.28], [1.225, 3.948, 14.234], [-1.143, 2.654, 14.282], [0.303, 0.516, 14.261], [-2.9, 3.11, 16.394], [0.767, 2.236, 16.401], [-1.789, 6.734, 16.397], [-0.567, 4.453, 16.387], [3.093, 3.58, 16.422], [-4.12, 5.392, 16.386], [-0.016, 6.268, 18.534], [-1.062, 2.675, 18.543], [2.589, 1.793, 18.544], [0.26, 0.449, 18.535], [-2.345, 4.924, 18.529], [1.266, 4.024, 18.536], [-4.15, 5.373, 20.671], [-0.538, 4.474, 20.672], [3.098, 3.58, 20.669], [-1.822, 6.718, 20.671], [-2.867, 3.126, 20.672], [0.767, 2.237, 20.67]]}, "structure_relaxed_in_r2scan": {"lattice_angstrom": [[4.659, 2.69, 0.0], [-6.212, 5.38, 0.0], [1.002, 1.305, 37.907]], "species": ["Ta", "Ta", "Ta", "Al", "Al", "Al", "Al", "Al", "Al", "Al", "Al", "Al", "Al", "Al", "Al", "Al", "Al", "N", "N", "N", "N", "N", "Al", "Al", "Al", "Al", "Al", "N", "N", "N", "N", "N", "Al", "Al", "Al", "Al", "Al", "N", "N", "N", "N", "N", "Al", "Al", "Al", "Al", "Al", "N", "N", "N", "N", "N", "Al", "Al", "Al", "Al", "Al", "N", "N", "N", "N", "N", "Al", "Al", "Al", "Al", "Al", "N", "N", "N", "N", "N", "Al", "Al", "Al", "Al", "Al", "N", "N", "N", "N", "N", "Al", "Al", "Al", "Al", "Al", "N", "N", "N", "N", "N", "Al", "Al", "Al", "Al", "Al", "N", "N", "N", "N", "N", "Al", "Al", "Al", "Al", "Al", "Ta", "Al", "Ta", "Al", "Ta", "Al", "Al", "Al", "Al", "Al", "Al", "Al", "Al", "Al", "Al", "Ta", "Ta", "Ta", "Al", "Al", "Al", "Al", "Al", "Al"], "cartesian_positions_angstrom": [[-4.644, 5.867, -15.068], [2.601, 4.06, -15.063], [-1.03, 4.964, -15.064], [0.268, 2.728, -14.997], [-2.305, 7.208, -15.008], [-3.364, 3.612, -14.986], [-2.843, 5.412, -12.945], [-1.55, 3.154, -12.928], [2.093, 2.295, -12.93], [-0.214, 0.932, -12.916], [0.779, 4.524, -12.883], [-0.489, 6.763, -12.868], [0.025, 5.39, -10.29], [-1.541, 8.075, -10.292], [1.558, 2.69, -10.289], [-1.554, 2.704, -10.284], [-3.106, 5.372, -10.282], [3.11, 3.592, -9.675], [1.558, 0.896, -9.662], [-1.55, 6.278, -9.677], [0.007, 3.586, -9.667], [-3.102, 3.591, -9.644], [3.107, 3.588, -7.771], [-1.552, 6.276, -7.771], [1.555, 0.896, -7.766], [0.002, 3.586, -7.768], [-3.105, 3.587, -7.758], [-0.0, -0.0, -7.173], [1.556, 2.69, -7.171], [-3.104, 5.382, -7.167], [-1.55, 2.689, -7.168], [-0.002, 5.379, -7.169], [-3.105, 5.381, -5.272], [-1.552, 2.689, -5.273], [-0.001, 5.379, -5.274], [-0.0, -0.0, -5.275], [1.554, 2.69, -5.275], [1.553, 0.897, -4.677], [-3.106, 3.586, -4.677], [-1.552, 6.277, -4.676], [3.106, 3.586, -4.676], [0.001, 3.586, -4.676], [1.553, 0.897, -2.781], [-3.106, 3.586, -2.781], [-1.553, 6.276, -2.781], [3.106, 3.586, -2.781], [0.0, 3.586, -2.781], [-3.106, 5.38, -2.193], [-1.553, 2.69, -2.193], [0.0, 5.38, -2.193], [0.0, 0.0, -2.193], [1.553, 2.69, -2.193], [-3.106, 5.38, -0.294], [-1.553, 2.69, -0.294], [0.0, 5.38, -0.294], [0.0, 0.0, -0.294], [1.553, 2.69, -0.294], [1.553, 0.897, 0.294], [-3.106, 3.586, 0.294], [-1.553, 6.276, 0.294], [3.106, 3.586, 0.294], [0.0, 3.586, 0.294], [1.553, 0.897, 2.193], [-3.106, 3.586, 2.193], [-1.553, 6.276, 2.193], [3.106, 3.586, 2.193], [0.0, 3.586, 2.193], [-3.106, 5.38, 2.781], [-1.553, 2.69, 2.781], [0.0, 5.38, 2.781], [0.0, 0.0, 2.781], [1.553, 2.69, 2.781], [-3.105, 5.381, 4.678], [-1.551, 2.689, 4.678], [0.002, 5.379, 4.678], [0.0, 0.002, 4.679], [1.554, 2.69, 4.673], [1.554, 0.901, 5.277], [-3.102, 3.586, 5.271], [-1.552, 6.278, 5.27], [3.102, 3.585, 5.278], [0.004, 3.584, 5.276], [-1.554, 6.281, 7.164], [-3.099, 3.583, 7.165], [1.554, 0.904, 7.175], [3.1, 3.584, 7.175], [0.009, 3.583, 7.173], [-3.105, 5.376, 7.754], [-0.0, 5.382, 7.749], [-0.001, 0.009, 7.757], [-1.541, 2.686, 7.764], [1.552, 2.689, 7.812], [-3.09, 5.36, 9.643], [-0.002, 5.401, 9.637], [-0.002, 0.012, 9.649], [-1.53, 2.681, 9.657], [1.55, 2.684, 9.736], [-1.566, 6.302, 10.204], [-3.085, 3.552, 10.207], [-4.649, 6.234, 10.274], [-0.008, 3.629, 10.289], [3.115, 3.591, 10.286], [-0.316, 3.968, 12.154], [-4.409, 5.88, 12.15], [-1.726, 6.466, 12.122], [-2.994, 3.404, 12.123], [3.142, 3.591, 12.208], [-0.023, 6.257, 14.153], [-2.359, 4.927, 14.184], [2.641, 1.818, 14.246], [1.228, 3.97, 14.232], [-1.137, 2.658, 14.245], [0.289, 0.495, 14.246], [-2.898, 3.12, 16.372], [0.755, 2.235, 16.379], [-1.809, 6.726, 16.373], [-0.569, 4.454, 16.381], [3.082, 3.58, 16.391], [-4.134, 5.394, 16.382], [-0.021, 6.27, 18.54], [-1.059, 2.678, 18.542], [2.567, 1.79, 18.545], [0.242, 0.437, 18.533], [-2.35, 4.925, 18.53], [1.265, 4.031, 18.535], [-4.162, 5.371, 20.688], [-0.542, 4.475, 20.691], [3.085, 3.582, 20.691], [-1.831, 6.718, 20.696], [-2.874, 3.13, 20.691], [0.757, 2.234, 20.692]]}}], "notes_on_the_results": {"notes": ["the search could add or remove atoms at the chemical potentials given, as if from a reservoir, and the interface energy includes what that gained; had the two crystals been their only source, with pure elements left over, the same cells would give 2.08 J/m², or less if those elements reacted in turn"]}, "run_times": ["structure search with the learned potential PET-MAD (131 atoms): 666 s on 16 vCPUs (AMD EPYC).", "r²SCAN relaxation in our DFT code (131 atoms): 190 s on 16 vCPUs (Intel Xeon).", "r²SCAN single point in our DFT code (131 atoms): 590 s on 16 vCPUs (Intel Xeon)."]}